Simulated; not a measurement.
{"formula": "Pd4CuAl", "space_group": "Cmmm", "property": "electric field gradients and quadrupole couplings", "method": {"name": "r²SCAN", "program": "our DFT code", "known_error": "In our tests on 74 crystals, 83 quadrupole couplings of various elements lay typically 10% from the measured ones, and within 25% four times in five, though small ones can be far off."}, "notes": ["The gradients are for atoms at rest. Vzz is the tensor's principal value of largest size. A coupling is the size of eQVzz/h, for the isotope's tabulated quadrupole moment Q (Stone, IAEA, INDC(NDS)-0833, 2021). A site's number counts its element's sites in the structure's order."], "caution": "Some of these results are doubtful; see the notes after them.", "structure": {"cell": {"a": 4.051, "b": 10.289, "c": 4.034}, "sites": [["Pd", "4i", 0, 0.3459, 0], ["Pd", "4j", 0, 0.154, 0.5], ["Cu", "2a", 0, 0, 0], ["Al", "2c", 0.5, 0, 0.5]], "relaxed_in": "r²SCAN", "starting_structure": "a guess, made by putting other elements into another crystal's structure, and relaxing or resizing it with learned potentials"}, "values": {"sites": {"Pd1": {"Vzz_1e21_V_per_m2": -3.16, "asymmetry": 0.11, "isotope": "105Pd", "quadrupole_coupling_size_MHz": 50.4, "highest_NQR_line_MHz": 15.1}, "Pd2": {"Vzz_1e21_V_per_m2": -3.27, "asymmetry": 0.21, "isotope": "105Pd", "quadrupole_coupling_size_MHz": 52.1, "highest_NQR_line_MHz": 15.5}, "Cu": {"Vzz_1e21_V_per_m2": -1.69, "asymmetry": 0.21, "Vzz_axis": "along b", "isotope": "63Cu", "quadrupole_coupling_size_MHz": 8.98, "highest_NQR_line_MHz": 4.52}, "Al": {"Vzz_1e21_V_per_m2": -0.44, "asymmetry": 0.04, "isotope": "27Al", "quadrupole_coupling_size_MHz": 1.54, "highest_NQR_line_MHz": 0.463}}}, "ground_state": {"method": "r²SCAN", "program": "our DFT code", "energy_above_hull_meV_per_atom": 0, "magnetic_order": "none"}, "notes_on_the_results": {"notes": ["By Löwdin's projections, Cu's d orbitals hold 9.75 electrons, and dxy + dx²−y² − (dxz + dyz)/2 − dz² is −0.03, with z along the axis of Vzz. These counts move charge from anions to cations, so they compare only between sites with like neighbours, and to about 0.03 electron. A positive imbalance makes Vzz more positive, but uneven p orbitals, which aren't counted, often outweigh it.", "The gradient at Pd1 and Pd2 is what is left of large parts that cancel. In our repeats of gradients over 0.3 × 10²¹ V/m² that passed our other checks, our DFT code's and VASP's sizes differed by over a quarter at 3 of 36 sites of Pd and 12 of 55 of Pt.", "At Pd1, Pd2 and Al, a coarser mesh of k-points may change the gradient by up to a quarter, or by 0.04 × 10²¹ V/m² where it is small.", "The remaining notes are on the crystal's structure and ground state.", "Learned potentials relaxed some other structures of this formula and put them higher, and DFT didn't calculate them, so one may still be lower."]}, "run_times": {"this_property": ["Our DFT code, r²SCAN single point with electric field gradients (6 atoms, 4,680 k-points): 18 s on 16 vCPUs (AMD EPYC).", "Our DFT code, r²SCAN single point with electric field gradients (6 atoms, 2,304 k-points): 33 s on 4 vCPUs (AMD EPYC).", "Our DFT code, r²SCAN single point (6 atoms, 1,008 k-points): 26 s on 4 vCPUs (AMD EPYC).", "Together these used 8.7 vCPU-minutes."]}}